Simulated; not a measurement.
{"formula": "Ba2NiO4", "space_group": "I4/mmm", "property": "lattice thermal conductivity", "of": {"temperature_K": 300}, "method": {"name": "the phonons' Boltzmann equation with three-phonon, four-phonon and isotope scattering but none by electrons or spins, and wave-like tunnelling between branches, on forces from r²SCAN+U", "program": "The DFT code, phono3py 4.13 and FourPhonon 1.3, with our own scripts for the force constants", "known_error": "In our test on six metals, against the lattice's part in published calculations that have the electrons' scattering, three came within 15% and three were about 2 to 4 times too high, and four carbides and nitrides that we checked for their high values were 4 to 9 times too high."}, "notes": ["The crystal is taken as perfectly ordered, and any mixing of its elements on one kind of site, as in a solid solution, would usually lower the conductivity, and greatly if their masses differ widely.", "The conductivity is a mean over directions, for the perfect lattice as it is at 0 K, whether or not that survives to this temperature.", "The force constants were fitted to the forces in 98 randomly displaced supercells, without the long-range forces of Born charges, which need a gap.", "The forces are those of the ferrimagnetic state that was calculated, at 0 K. Heat that the spins carry is left out, and so is their scattering of phonons. That scattering would lower the lattice's part, above all where the spins are disordered.", "The strongest bonds set the cubic forces' share, which says little of a loosely held atom.", "The carriers' medians are weighted by the heat that each mode carries, and that of the free path needn't be the product of the other two. These medians follow whichever modes still carry the heat, so more scattering can raise them.", "Branches are counted from the lowest at each wavevector.", "The phonons' mesh has 1,690 wavevectors, and a listed mode's share of the heat is that of all its equivalent wavevectors together. The modes nearest Γ also stand for the longer waves that the mesh misses, so their shares, and those of the lowest frequencies, depend on the mesh.", "Tunnelling between branches is in the conductivity, and is left out of the shares of the heat and of the medians.", "The grains' walls are taken to scatter every phonon. The values by axis within one grain have the bulk crystal's tunnelling.", "The heat capacity and the diffusivity too are the vibrations' alone.", "The supercells' electrons are smeared by 0.2 eV, which weakens any anomaly that comes from the Fermi surface.", "Wavevectors q are in the reciprocal axes of the conventional cell.", "The remaining notes are on the crystal's structure and ground state.", "r²SCAN+U can choose the wrong magnetic order, or give one to a crystal that really has none."], "caution": "Some of these results are doubtful; see the notes after them.", "values": {"conductivity_W_per_m_K": 4.5, "conductivity_by_axis_W_per_m_K": {"a": 5.2, "b": 5.2, "c": 3.3}, "isotopically_pure_conductivity_W_per_m_K": 4.5, "conductivity_in_100_nm_grains_W_per_m_K": 3.3, "conductivity_by_axis_within_one_100_nm_grain_W_per_m_K": {"a": 4.0, "b": 4.0, "c": 2.0}, "frequency_below_which_heat_is_carried_in_100_nm_grains_cm-1": {"50%": 78, "90%": 232}, "percent_of_heat_by_the_lowest_three_branches_in_100_nm_grains": 67, "lattice_thermal_diffusivity_mm2_per_s": 1.8, "isochoric_heat_capacity_MJ_per_m3_K": 2.46, "heat_carriers": {"median_free_path_nm": 21, "median_speed_km_per_s": 2.4, "median_lifetime_ps": 7.3, "percent_of_heat_capacity_that_carries_half_the_heat": 1.4}, "frequency_below_which_heat_is_carried_cm-1": {"50%": 62, "90%": 210}, "percent_of_heat_by_frequency_cm-1": {"0 to 50": 37, "50 to 100": 39, "100 to 150": 9, "150 to 200": 5, "200 to 250": 4, "250 to 300": 2, "over 300": 4}, "percent_of_heat_by_branch": {"1": 30, "2": 24, "3": 21, "4": 4, "5": 4, "6": 1, "7 to 21": 15}, "modes_that_carry_the_most_heat": [{"branch": 1, "at": "q = (1/13, 0, 0)", "equivalent_wavevectors": 4, "frequency_cm-1": 15, "speed_km_per_s": 2.4, "lifetime_ps": 120, "percent_of_heat": 3.0}, {"branch": 1, "at": "q = (1/13, 0, 1/5)", "equivalent_wavevectors": 8, "frequency_cm-1": 23, "speed_km_per_s": 2.8, "lifetime_ps": 50, "percent_of_heat": 2.8}, {"branch": 2, "at": "q = (1/13, 0, 0)", "equivalent_wavevectors": 4, "frequency_cm-1": 20, "speed_km_per_s": 3.1, "lifetime_ps": 66, "percent_of_heat": 2.8}, {"branch": 3, "at": "q = (1/13, 0, 1/5)", "equivalent_wavevectors": 8, "frequency_cm-1": 38, "speed_km_per_s": 4.6, "lifetime_ps": 15, "percent_of_heat": 2.3}, {"branch": 3, "at": "q = (1/13, 1/13, 1/5)", "equivalent_wavevectors": 8, "frequency_cm-1": 50, "speed_km_per_s": 4.5, "lifetime_ps": 17, "percent_of_heat": 2.2}, {"branch": 2, "at": "q = (0, 0, 1/5)", "equivalent_wavevectors": 2, "frequency_cm-1": 12, "speed_km_per_s": 2.3, "lifetime_ps": 250, "percent_of_heat": 2.1}, {"branch": 1, "at": "q = (0, 0, 1/5)", "equivalent_wavevectors": 2, "frequency_cm-1": 12, "speed_km_per_s": 2.3, "lifetime_ps": 250, "percent_of_heat": 2.1}, {"branch": 3, "at": "q = (0, 0, 1/5)", "equivalent_wavevectors": 2, "frequency_cm-1": 26, "speed_km_per_s": 4.9, "lifetime_ps": 54, "percent_of_heat": 2.0}], "heat_capacity_weighted_anharmonic_linewidth_percent_of_frequency": 2.8, "cubic_forces_at_classical_thermal_displacements_percent_of_harmonic": 23, "four_phonon_percent_of_heat_carrying_phonons_scattering": 5, "tunnelling_percent_of_conductivity": 4}, "structure": {"cell": {"a": 3.988, "c": 13.015}, "sites": [["Ba", "4e", 0, 0, 0.3586], ["Ni", "2a", 0, 0, 0], ["O", "4c", 0, 0.5, 0], ["O", "4e", 0, 0, 0.1478]], "relaxed_in": "r²SCAN+U (U = 2.4 eV on Ni)", "starting_structure": "a calculated one from the Alexandria database"}, "ground_state": {"method": "r²SCAN+U", "program": "dft", "energy_above_hull_meV_per_atom": 64, "magnetic_order": "ferrimagnetic"}, "notes_on_the_results": {"notes": ["In r²SCAN+U the crystal has no gap, or one of under 0.1 eV. Heat that electrons carry, which is most of a good metal's, is left out, and so is their scattering of phonons. In our test, InAs, InSb and black phosphorus, whose calculated gaps are under 0.1 eV, came within 13% of their measured conductivities. Cu, TiC and θ-TaN came within 15% of the lattice's part in published calculations that have that scattering, but W was 4 times as high. Al was about 2 to 3.5 times as high as published even without it. TiN, HfN, TaC and NbC, which were checked for their high values, were 4 to 9 times as high as published lattice parts.", "The conductivity would be 6% higher without four-phonon scattering, and 1% lower in the relaxation-time approximation.", "Our own correction for the longest sound waves, which phono3py's mesh samples poorly, gives 9% of the conductivity.", "Tunnelling isn't calculated again for the mean values without four-phonon scattering, with one isotope of each element and in grains, but is held at 0.19 W/(m K).", "By the fitted force constants, the lowest optical mode at Γ is 97 cm⁻¹, moving the atoms mostly perpendicular to c, with 98% of its kinetic energy on Ba; and the lowest mode of the waves that double the cell, at the zone-boundary point q = (0, 0, 1), is 46 cm⁻¹, moving the atoms mostly perpendicular to c, with 67% of its kinetic energy on Ba, 17% on O and 16% on Ni.", "A separate calculation of its harmonic spectrum, by frozen waves, found no imaginary mode at its own wavevectors.", "The remaining notes are on the crystal's structure and ground state.", "The crystal comes out as a metal with its U, which suits insulators: a U favours moments, and an order of charges or orbitals that would open a gap can be missed."]}, "run_times": {"this_property": ["Drawing of randomly displaced supercells: 1 s on 4 vCPUs (Intel Xeon).", "r²SCAN+U single point, 102 runs (spin-polarised): from 22 s (21 atoms, 60 k-points) to 2.0 min (35 atoms, 80 k-points) on 16 vCPUs (AMD EPYC), summing to 74 min.", "phono3py and FourPhonon, phonon Boltzmann transport with three-phonon scattering and randomly sampled four-phonon processes, after a fit of force constants to given forces (7 atoms, 1,690 three-phonon q-points): 3.0 min on 16 vCPUs (AMD EPYC).", "Together these used 20 vCPU-hours."]}}